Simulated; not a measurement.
{"material": "amorphous SiO₂/largely crystalline HfO₂ with an oxide layer of 50% C and 50% Dy", "family": "dipole layers between amorphous silica and largely crystalline hafnia", "design": {"dopant": "Dy", "codopant": "C", "share": 50}, "added_cations_1e14_per_cm2": {"C": 3.63, "Dy": 3.63}, "method": "Learned potentials made this structure. NEP89 quenched the two films, and PET-MAD relaxed them, and then, with every mass set to 25 u, melted the middle of the stack at 5000 K, held it at 3200 K for 4.5 ps, cooled it to 1400 K in 9 ps and then to 100 K, and relaxed it. r²SCAN in our DFT code at 500 eV (PAW, Γ point, dipole correction) then relaxed it for up to 12 steps, towards 0.12 eV/Å. Atoms tagged 0 stayed where the potentials put them, and those tagged 2 moved as one body. The undoped stacks' and crystalline oxides' values were calculated beforehand in our DFT code, with the same PAW files. A threshold shift is the vacuum step of a blank, which is the same stack with a layer of HfO₂, less this stack's. The learned potential is poor for open 4f shells, so it melted Y in place of Dy, and only the DFT relaxation tells the two apart. There Dy is trivalent, with its 4f electrons held in the core, so their levels are left out of the gap. In trials with C alone, no chain of bonds joined the silica to the hafnia in 12 of 16 cells. The shift of such a cell is that of two separate faces with the oxide between them, and not of a bonded gate stack. About half of the carbon was free CO₂.", "check_against_measurements": "This method missed its check: for six elements, differences between mean shifts were 0.32 V off, where 0.25 was allowed and predicting no change gives 0.44. That supports a large change's direction, and not its size. The other quantities are unchecked. No measured shift was compared for C. Measured with Dy alone, in other stacks: about −0.25 V from a 1 nm cap, of which an unknown share reached the interface (Van Elshocht et al., Journal of Vacuum Science and Technology B 27, 209, 2009).", "limits": "There is no silicon channel, gate metal or fixed charge, and the layer was put at the interface by hand. The potentials have no explicit long-range electrostatics. PET-MAD's energies favour large dipoles more than r²SCAN's do, so it probably exaggerates differences between layers. The slab's free faces can set its gap. The melt's height is fixed by an assumed volume for each oxide, which the added thickness mostly repeats.", "note": "This is one small glass. Its step scatters from glass to glass by 0.6 to 1.2 V, depending on the layer, so only the mean of many is a prediction. A state's shares are as our DFT code divides it among the atoms, and another division would give other shares.", "caution": "Some of these results are doubtful; see the notes after them.", "zero_of_the_shifts": "The blank only adds HfO₂ to HfO₂, which should shift nothing, yet its vacuum step lies 0.26 ± 0.05 V from that of the stack with no layer, for an unknown cause. So the zero of these shifts is unsure by about that much, and those from the blank were mostly more negative than the measured ones.", "threshold_shift_of_all_cells_V": {"mean": -0.302, "standard_error": 0.087, "cells": 124, "mean_from_the_stack_with_no_layer": -0.033}, "r2SCAN": {"vacuum_step_hafnia_less_silica_eV": -1.973, "slab_gap_eV": 4.326, "highest_filled_state_shares": {"O": 0.95, "Si": 0.02, "Hf": 0.0, "Dy": 0.02, "C": 0.0}, "lowest_empty_state_shares": {"O": 0.41, "Si": 0.0, "Hf": 0.57, "Dy": 0.01, "C": 0.02}, "threshold_shift_V": 0.38, "largest_force_left_eV_per_angstrom": 1.584, "dopants": {"C": {"effective_coordination_number": 2.46, "oxygen_bond_angstrom": 1.218, "share_of_its_oxygens_on_Si": 0.0, "share_of_its_oxygens_on_Hf": 0.4}, "Dy": {"effective_coordination_number": 4.93, "oxygen_bond_angstrom": 2.237, "share_of_its_oxygens_on_Si": 0.15, "share_of_its_oxygens_on_Hf": 0.65}}, "Si_O_Si_bridges": 46, "oxygens_on_one_Si": 4, "O_O_bonds": 0}, "structure_from_the_learned_potentials": {"cell_angstrom": [10.5, 10.5, 30.0], "elements": "O O O Si O Si O Si O O O Si Si O Si O Si O O Si O O O Si Si O O O Si Si O Si O Si O Si O Si O Si O O Si O Si O O O O Si O O O O O O O O O O Si O Si O Si O O O O O Si O O O O O Hf O Hf Hf Hf Hf O O O O Hf O O Hf O O Hf O O Hf O O Hf O O O Hf O O O O Hf O Hf Hf O O O Hf O Hf O Hf O Hf O O Hf O O O O O O O O O O Hf Hf O Hf O Hf O O Hf O O O Dy O O O C O O C O Dy O O O C C O Dy O O Dy", "tags": "0001011001011100000101101101110001101010100110110100101011000011010100011111211122112121222222122211211121212212221112121112222121121121221221121111111111111111111111", "positions_angstrom": [[5.747, 2.725, 7.758], [1.735, 3.892, 5.789], [0.318, 4.396, 7.936], [6.004, 3.461, 9.192], [6.294, 5.914, 7.618], [2.041, 3.203, 11.53], [1.839, 3.655, 9.975], [0.259, 4.372, 6.308], [9.318, 0.576, 5.528], [1.063, 7.098, 12.268], [5.131, 6.697, 5.522], [8.312, 9.655, 12.87], [0.883, 4.846, 9.397], [0.949, 2.046, 11.906], [8.843, 1.992, 6.188], [10.344, 5.91, 5.905], [7.461, 5.685, 8.72], [9.013, 8.357, 6.168], [1.593, 8.544, 7.892], [5.526, 8.655, 11.69], [6.5, 4.325, 5.567], [5.422, 8.963, 10.088], [9.113, 0.551, 12.501], [5.953, 2.95, 6.169], [1.561, 7.814, 9.311], [5.761, 4.487, 12.099], [3.918, 0.04, 8.754], [10.408, 5.19, 10.701], [0.274, 8.421, 11.742], [4.15, 8.95, 9.122], [9.634, 3.344, 5.698], [9.035, 6.769, 6.37], [1.346, 0.962, 8.56], [0.488, 5.549, 12.221], [3.568, 2.733, 11.829], [6.416, 5.857, 5.989], [0.892, 9.928, 11.895], [2.049, 9.017, 6.409], [5.651, 1.996, 13.094], [10.226, 0.905, 8.591], [7.127, 6.294, 10.193], [4.352, 7.884, 7.861], [3.193, 3.701, 6.517], [1.698, 6.219, 9.126], [5.79, 5.685, 10.964], [0.735, 9.336, 5.552], [2.902, 8.387, 10.02], [5.104, 4.789, 9.711], [9.304, 1.963, 7.757], [5.239, 2.926, 11.883], [8.743, 6.346, 7.942], [9.842, 10.011, 7.864], [0.216, 8.195, 10.126], [4.4, 3.028, 5.604], [7.027, 9.198, 12.028], [3.531, 5.275, 6.998], [5.277, 7.0, 11.765], [1.748, 4.522, 12.447], [7.236, 1.981, 5.853], [2.794, 10.474, 6.516], [9.833, 9.723, 6.264], [7.792, 6.409, 5.414], [10.48, 0.772, 11.632], [5.819, 2.427, 10.421], [3.943, 6.858, 6.624], [9.858, 0.932, 10.143], [7.516, 4.09, 9.037], [9.376, 8.438, 12.56], [2.828, 7.73, 5.811], [3.059, 2.506, 7.64], [2.815, 0.906, 7.869], [4.528, 9.381, 12.702], [7.444, 7.774, 18.853], [4.275, 7.94, 18.707], [7.476, 10.102, 17.412], [8.443, 1.998, 16.212], [0.478, 5.578, 24.156], [6.99, 3.65, 16.206], [9.325, 3.876, 19.122], [0.796, 1.549, 20.313], [2.229, 8.243, 23.051], [7.477, 5.579, 24.156], [2.315, 2.92, 20.934], [9.557, 0.434, 20.252], [7.479, 6.831, 22.572], [3.155, 5.22, 19.434], [9.228, 8.242, 23.054], [5.804, 2.662, 20.882], [7.476, 4.107, 22.768], [5.725, 2.992, 23.058], [0.477, 9.358, 22.768], [9.226, 4.431, 24.583], [7.479, 0.327, 24.162], [7.476, 1.581, 22.58], [3.187, 4.864, 15.671], [0.478, 0.326, 24.162], [5.732, 9.68, 24.583], [2.228, 4.429, 24.585], [3.123, 0.696, 17.615], [3.003, 6.832, 14.459], [7.48, 9.36, 22.764], [7.152, 10.238, 20.052], [7.202, 6.596, 20.514], [7.675, 2.649, 18.791], [5.722, 1.623, 24.534], [2.417, 9.522, 16.807], [2.226, 6.871, 24.523], [0.252, 6.728, 20.434], [5.727, 6.874, 24.525], [3.976, 5.579, 24.154], [3.939, 6.88, 20.309], [3.974, 4.106, 22.765], [9.226, 9.678, 24.586], [9.229, 1.621, 24.534], [0.876, 8.36, 17.102], [9.142, 8.027, 20.933], [5.851, 9.116, 18.938], [2.225, 1.619, 24.536], [8.964, 9.344, 19.208], [5.725, 4.433, 24.58], [4.093, 3.539, 20.155], [5.68, 8.099, 20.87], [4.941, 0.334, 18.514], [2.225, 2.989, 23.06], [0.477, 6.83, 22.57], [3.978, 6.832, 22.57], [2.23, 9.677, 24.581], [5.555, 5.443, 20.368], [9.23, 6.872, 24.528], [9.262, 2.873, 20.905], [2.105, 7.572, 20.857], [0.477, 1.579, 22.578], [0.453, 5.232, 19.12], [0.092, 7.969, 18.908], [9.226, 2.991, 23.059], [9.021, 10.331, 16.004], [3.974, 1.58, 22.578], [5.73, 8.243, 23.051], [2.059, 0.498, 19.327], [3.98, 0.326, 24.161], [3.982, 9.359, 22.767], [8.8, 5.472, 20.256], [7.582, 1.605, 20.511], [0.478, 4.106, 22.768], [9.865, 8.341, 15.755], [10.133, 10.007, 17.668], [9.732, 6.142, 15.384], [3.7, 2.814, 18.37], [9.116, 4.123, 16.75], [9.995, 5.396, 13.471], [1.363, 1.281, 15.306], [0.435, 2.745, 18.742], [0.19, 0.77, 15.234], [6.361, 6.684, 15.53], [1.014, 6.325, 16.616], [6.255, 1.56, 17.149], [1.752, 1.884, 16.41], [4.559, 0.974, 16.003], [2.136, 1.198, 14.32], [3.072, 5.859, 15.061], [8.173, 3.266, 16.352], [7.917, 9.809, 14.428], [1.911, 4.311, 17.818], [5.395, 6.946, 16.09], [7.354, 6.436, 14.974], [4.221, 0.641, 13.86]]}, "structure_after_r2SCAN": {"cell_angstrom": [10.5, 10.5, 30.0], "elements": "O O O Si O Si O Si O O O Si Si O Si O Si O O Si O O O Si Si O O O Si Si O Si O Si O Si O Si O Si O O Si O Si O O O O Si O O O O O O O O O O Si O Si O Si O O O O O Si O O O O O Hf O Hf Hf Hf Hf O O O O Hf O O Hf O O Hf O O Hf O O Hf O O O Hf O O O O Hf O Hf Hf O O O Hf O Hf O Hf O Hf O O Hf O O O O O O O O O O Hf Hf O Hf O Hf O O Hf O O O Dy O O O C O O C O Dy O O O C C O Dy O O Dy", "tags": "0001011001011100000101101101110001101010100110110100101011000011010100011111211122112121222222122211211121212212221112121112222121121121221221121111111111111111111111", "positions_angstrom": [[5.747, 2.725, 7.758], [1.735, 3.892, 5.789], [0.318, 4.396, 7.936], [6.01, 3.454, 9.182], [6.294, 5.914, 7.618], [2.058, 3.138, 11.507], [1.874, 3.611, 9.955], [0.259, 4.372, 6.308], [9.318, 0.576, 5.528], [1.077, 7.033, 12.286], [5.131, 6.697, 5.522], [8.322, 9.542, 12.826], [0.941, 4.823, 9.373], [0.938, 2.002, 11.87], [8.843, 1.992, 6.188], [10.344, 5.91, 5.905], [7.461, 5.685, 8.72], [9.013, 8.357, 6.168], [1.593, 8.544, 7.892], [5.525, 8.608, 11.625], [6.5, 4.325, 5.567], [5.462, 8.952, 10.035], [9.125, 0.453, 12.518], [5.953, 2.95, 6.169], [1.61, 7.78, 9.292], [5.751, 4.46, 12.074], [3.918, 0.04, 8.754], [10.46, 5.165, 10.66], [0.303, 8.349, 11.713], [4.164, 8.952, 9.107], [9.634, 3.344, 5.698], [9.035, 6.769, 6.37], [1.346, 0.962, 8.56], [0.526, 5.482, 12.185], [3.584, 2.645, 11.825], [6.416, 5.857, 5.989], [0.896, 9.868, 11.865], [2.049, 9.017, 6.409], [5.713, 1.972, 13.061], [10.226, 0.905, 8.591], [7.126, 6.272, 10.199], [4.352, 7.884, 7.861], [3.193, 3.701, 6.517], [1.774, 6.187, 9.108], [5.778, 5.656, 10.944], [0.735, 9.336, 5.552], [2.929, 8.38, 10.014], [5.098, 4.772, 9.688], [9.304, 1.963, 7.757], [5.261, 2.895, 11.86], [8.743, 6.346, 7.942], [9.842, 10.011, 7.864], [0.258, 8.116, 10.106], [4.4, 3.028, 5.604], [7.015, 9.136, 12.011], [3.531, 5.275, 6.998], [5.246, 6.975, 11.706], [1.788, 4.463, 12.418], [7.236, 1.981, 5.853], [2.794, 10.474, 6.516], [9.833, 9.723, 6.264], [7.792, 6.409, 5.414], [10.478, 0.711, 11.621], [5.831, 2.41, 10.399], [3.943, 6.858, 6.624], [9.841, 0.889, 10.142], [7.516, 4.09, 9.037], [9.374, 8.348, 12.458], [2.828, 7.73, 5.811], [3.059, 2.506, 7.64], [2.815, 0.906, 7.869], [4.499, 9.338, 12.594], [7.366, 6.986, 18.598], [4.14, 7.181, 18.552], [7.788, 9.379, 17.206], [8.776, 1.335, 16.101], [0.426, 4.73, 23.948], [7.158, 2.808, 15.928], [9.307, 3.065, 18.944], [0.827, 0.706, 20.086], [2.177, 7.394, 22.843], [7.425, 4.731, 23.948], [2.262, 2.11, 20.75], [9.544, -0.368, 20.041], [7.426, 5.983, 22.364], [3.099, 4.435, 19.297], [9.175, 7.394, 22.846], [5.767, 1.851, 20.684], [7.424, 3.259, 22.56], [5.672, 2.143, 22.85], [0.424, 8.509, 22.56], [9.174, 3.583, 24.375], [7.427, -0.522, 23.954], [7.423, 0.732, 22.372], [3.45, 4.018, 15.742], [0.425, -0.523, 23.954], [5.68, 8.831, 24.375], [2.175, 3.581, 24.377], [3.264, 0.048, 17.433], [3.659, 5.97, 14.502], [7.428, 8.512, 22.557], [7.138, 9.419, 19.805], [7.175, 5.806, 20.293], [7.651, 1.825, 18.557], [5.67, 0.775, 24.326], [2.559, 8.894, 16.592], [2.173, 6.023, 24.315], [0.193, 5.946, 20.207], [5.675, 6.026, 24.318], [3.924, 4.73, 23.946], [3.87, 6.085, 20.137], [3.922, 3.257, 22.558], [9.173, 8.829, 24.378], [9.177, 0.773, 24.326], [1.092, 7.672, 16.976], [9.071, 7.202, 20.702], [5.78, 8.277, 18.763], [2.172, 0.771, 24.328], [8.98, 8.593, 18.938], [5.672, 3.585, 24.372], [4.063, 2.778, 20.032], [5.636, 7.303, 20.666], [5.087, -0.446, 18.185], [2.173, 2.14, 22.853], [0.425, 5.982, 22.362], [3.925, 5.983, 22.362], [2.178, 8.828, 24.373], [5.52, 4.66, 20.181], [9.178, 6.024, 24.32], [9.18, 2.062, 20.708], [2.043, 6.795, 20.664], [0.425, 0.73, 22.371], [0.424, 4.424, 18.949], [0.048, 7.155, 18.654], [9.173, 2.142, 22.852], [9.357, 9.688, 15.869], [3.922, 0.732, 22.37], [5.678, 7.394, 22.844], [2.169, -0.268, 19.141], [3.927, -0.522, 23.953], [3.93, 8.51, 22.559], [8.744, 4.672, 20.02], [7.532, 0.787, 20.289], [0.425, 3.257, 22.56], [10.116, 7.739, 15.579], [10.361, 9.314, 17.563], [9.796, 5.552, 15.365], [3.648, 2.067, 18.268], [9.19, 3.5, 16.635], [9.967, 5.218, 13.358], [1.476, 0.898, 15.163], [0.425, 1.944, 18.582], [0.466, 0.142, 15.009], [6.635, 7.097, 15.789], [1.163, 5.649, 16.455], [6.5, 0.697, 16.821], [1.81, 1.323, 16.349], [4.608, 0.513, 15.805], [2.159, 1.211, 14.186], [3.524, 5.006, 15.11], [8.359, 2.552, 16.17], [7.973, 9.521, 14.408], [1.902, 3.494, 17.648], [5.721, 7.638, 16.252], [7.502, 6.515, 15.285], [4.224, 0.609, 13.684]]}, "notes_on_the_results": {"known_limit": "Where our DFT code holds a lanthanide's 4f shell in the core, it uses pslibrary's PAW files with an added f projector. That projector was set by agreement with VASP, so a repeat in VASP isn't wholly independent. "}, "run_times": ["melt and quench of 2 cells with the learned potential PET-MAD, 64 runs (166 atoms): 3,417 to 6,874 s each on 4 vCPUs (AMD EPYC, Intel Xeon).", "r²SCAN relaxation in our DFT code, 124 runs (166 atoms): 164 to 922 s each on 16 vCPUs (AMD EPYC, Intel Xeon).", "HSE06 single point in our DFT code, 4 runs (166 atoms): 474 to 797 s each on 16 vCPUs (AMD EPYC, Intel Xeon)."]}